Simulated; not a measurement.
{"film": "Ni2Si", "face": "δ-Ni₂Si(100)", "precursor": "NiCp(NO)", "co_reactants": ["SiH2Cl2"], "abbreviations": {"CpH": "cyclopentadiene, C5H6", "Cp": "cyclopentadienyl, C5H5"}, "about": "A calculated cycle of thermal atomic layer deposition (ALD), in growth on one face of the film itself, so it says nothing of nucleation on another material. Its values are calculated, and use a measurement only where they say so. The precursor and the process may never have been tried, and volatility wasn't calculated. * marks an adsorbed species, (g) a gas and (s) a solid. Formulas show which atoms are joined, and no multiple bonds.", "caveat": "In rev-vdW-DF2's tests of this slab with Cl, CO and an adatom, a finer k-mesh than the energies' moved an energy of adsorption by up to 0.007 eV (0.5%), a wider cell (where the site was the same) by 0.009 eV (0.7%), and more held layers by 0.07 eV (5.0%), where the percentages are of those energies' mean size. The film is taken to be this form of the crystal, though it may grow in another, or be amorphous.", "series": ["Thermal ALD on δ-Ni₂Si(100) with SiH2Cl2, in which the metal's precursor changes", "Thermal ALD on δ-Ni₂Si(100) from NiCp(NO), in which the co-reactant changes", "Thermal ALD from NiCp(NO) and SiH2Cl2, in which the film or its face changes"], "conditions": "NiCp(NO) at 10 Pa for 2 s, then SiH2Cl2 at 100 Pa for 10 s, each followed by 5 s in vacuum.", "method": {"slab": "The slab was cut from the crystal at rev-vdW-DF2's lattice (a = 5.016, b = 3.715, c = 7.040 Å), and is 6.9 Å thick, with its lowest 44% of atoms held and Ni outermost. In rev-vdW-DF2 it had the lowest surface energy, by only 1 to 3%, of 57 endings of 9 low-index faces that aren't polar, each in its smallest cell, at chemical potentials midway between those of the film's equilibria with its two neighbouring solids.", "dft": "Plane-wave PAW DFT in our DFT code. Each adsorbed fragment and each step was calculated alone on a slab about 11 to 14 Å wide. Learned potentials proposed poses and paths, and rev-vdW-DF2 gave the structures and the adsorbates' harmonic vibrations. r²SCAN+rVV10, optB88-vdW and RPBE are single points on those. optB88-vdW is close kin to rev-vdW-DF2, so their agreement shows little. RPBE has no dispersion, and can leave a molecule unbound on those structures, which acts as a false barrier to its landing, so its kinetics means little for bulky precursors.", "network": "The steps were listed by rule: the loss of each ligand, the scissions of small fragments, chosen transfers of H and of ligands, and the ways to volatile products. A step outside that list may be faster. A metal complex or silane that any of our cycles doses is taken only in the pose in which it lands, even where a step makes it on the face. Some have a form that is lower by 0.2 to about 2 eV, so such a step can be far too slow. A larger ligand breaks down only by the one or two routes that a rough search with the learned potential PET-MAD found easiest, and takes H in one order. That choice matters: for one Ru precursor, adding other cycles' carbon fragments cut the growth 7 to 600 times, and the precursor's own deposition thousands of times.", "rates": "Harmonic transition-state theory, on the adsorbates' own modes less a saddle's lowest, with those under 50 cm⁻¹ raised to that, and ideal gases with their full entropy. There's no tunnelling, and equivalent paths count once. Diffusion and a molecule's landing in its adsorbed state are assumed to have no barrier. An atom joins or leaves a solid, with no barrier, as a bare adatom. On a flat face a lone one usually lies well above the solid, so the last ligand may leave more easily at a real step or island. A metal atom can also do so with one of the face's O, as at a kink, and in a further run with one halogen. Either can give etching, which may or may not be real. Where DFT's layers of a compound film's own elements, or of Al or Zn, gather into islands, atoms also pass straight between those and the solids, which can speed etching as well as growth, though a step's values are a lone adatom's. Other atoms first have to leave theirs.", "simulation": "Our own mean-field rate equations, with 15 sites a nm² and nothing fitted to measurements, ran from the clean face for up to 100 cycles. Residues can go on building up for thousands, so even a growth that isn't marked as still changing may later fall, or stop. By-products never return, one with a metal, Si or B but no C or H leaves no faster than its vapour pressure in that functional allows (where it isn't also a reactant, and the calculated solids and 100 Pa of O2 can make it up; RPBE's is often many powers of ten above the others', and can give false etching), and the face keeps its structure. In a cycle, residues stay on top and block the face, and a solid that their chemical potentials favour is only noted. The precursor was also run by itself, on the steps that all its cycles on this face share, and once more with its metal's carbides, nitrides, oxides and phosphides free to grow and one atomic layer of the film within reach. Any carbon of its own can also become graphite, with no barrier, in a third such run, and in no other. In those three its own O, and its N except on a nitride, are crowded as its other fragments are. No other solid has a surface of its own, so the model can miss the growth of an oxide that ends a real window. The cycles ended sooner only where they repeated exactly, or were very slow to integrate. Any others are marked as still changing if their deposit varied by over 5% plus 0.005 atoms a nm² in the last 30, unless they swing. A swing's mean can depend on the time steps. The metal and each calculated compound of the film's two elements can grow, with no barrier to nucleation or to mixing, though a bare metal atom reaches a compound only through its pure solid, and one atomic layer of the earlier film can react in each cycle, or in the whole of a reactant's run by itself. Many windows rest on that depth. Si or B that nothing takes up stays adsorbed, so its dose limits itself by assumption. Bare foreign adatoms that are under 1e-20 a site name no solid, unless the face also holds islands of them, or bare carbon chains.", "crowding": "A fragment's binding weakens as in DFT's layers of it, or of one with the same two or more atoms other than H, and steeply beyond the densest, which a small cell can make too sharp for a large ligand. Any other, and NH3, is raised by the layer's spreading pressure times its van der Waals footprint, and if it's volatile by at most its binding. Any attraction in DFT's layers is left out, unless single atoms gather into islands. A gas with a calculated vapour pressure counts as volatile above 1e-4 Pa, a sharp switch that can itself start or stop the growth. Only this cycle's own layers lend their curves, so another cycle on this face may crowd the same fragment differently. A molecule that may lie on top of the layer takes almost no room, so one that evaporates slowly can pile up past a layer. A metal complex's saddle is raised as its reactants are, and any other by the mean of its two sides. There are no hydrogen bonds between unlike species, so NH3 and H2O are hindered too much. In 5678 of our rev-vdW-DF2 calculations of a fragment or a saddle in a layer of another, made after this rule was chosen, the mean rise was 0.52 eV, and 0.80 eV by this rule, whose mean error was 0.50 eV (77% of the rises' mean size). 40% of those layers were of O, CO, Cl or F, and 75% on pure metals. A full layer can jam, since a step's products need their whole size in it, which can give a false lack of growth. Growth can be very sensitive to those sizes: making one residue 7% smaller cut one cycle's a hundredfold, and giving fragments that differ only in H their own sizes, in place of one, moved some onsets by over 200 K, in several functionals alike. The model also assumes that H crowds only H, that bare metal atoms crowd only each other, that a co-reactant's own O, N, halogen, Si, B, Al or Zn species crowd only each other (but for O beside a halide or oxide precursor), and that all the rest crowd each other. In DFT's layers those groups do crowd each other. The assumption stands in for a real layer's defects and for reactions on top of it, so the groups' amounts can add up to more than a real face holds. One further run has a single group. Where a layer was calculated in two cells, and its lone fragment binds more strongly in the wider one than in the narrower, that gain counts as part of the crowding here, also for the fragments that take its curve, and so isn't in the printed steps."}, "checks_against_measurements": ["This model missed our pass mark against published processes (70% of each outcome right, and temperatures within 50 K, better than guessing their median and 75% in order). So did an earlier version, whose cases guided its changes. It ran at its own doses, on flat faces, and is fitted to no case, but wasn't built blind to any. Growth counted, self-limited or not, at any temperature that the paper tried, unless one foreign solid stayed favoured. The figures are rev-vdW-DF2's. Its new cases are too few for a pass. Of 6 processes that grew the metal, it grew it in 3, but all of those are just old cases with one more dose. In 6 that grew an oxide or a nitride, it grew no metal, but nothing else either. For 7 precursors, its temperatures of decomposition were a mean 219 K from the published ones (42% of the absolute temperature; +162 K with its sign), or 120 K (23%; +40 K) if their carbon can become graphite, against 85 K for guessing their median. Many of the published ones are only upper bounds, and one is disputed. On the old cases, which are no test of the changes, it grew the metal in 19 of the 24 that did (RPBE in 4, and rev-vdW-DF2 in 2 if every adsorbate crowds every other), and wrongly in 3 of the 11 that didn't. It was off by 78 K (16%; +58 K) in 18 lowest reported temperatures of growth, against 47 K for guessing, and by 267 K (50%; +255 K) in 8 of decomposition, or 126 K (24%; +37 K) with graphite, against 86 K. Temperatures outside 50 to 650 °C count as those ends, and without graphite 9 of the 15 precursors didn't decompose below 650 °C. Most of the processes that grew the metal burn the ligands of Ru, Rh or Ir, and none confirms the model's growth from a chloride, or of a silicide or an aluminide.", "Against the tabulated enthalpies of 26 whole reactions of 12 precursors (halides, carbonyls and RuO₄), for each molecule of precursor, the mean absolute error was 1.57 eV (47% of the mean size) in rev-vdW-DF2, 1.59 (47%) in r²SCAN+rVV10, 1.94 (57%) in optB88-vdW and 1.76 (52%) in RPBE. Every one was too far uphill in every method, so the methods' spread doesn't show this error. VASP repeated three of them in all but RPBE, and was a further 0.05 to 0.36 eV uphill (2% to 13% of the error). In rev-vdW-DF2, 93 differences between them of over 0.3 eV (5.1 on average) were 15% off, and 95% had the right sign. So rev-vdW-DF2 missed our pass mark (0.5 eV and 15%). For 3 that burn two precursors' ligands, the mean absolute error was 5.53 eV (8.9% of the mean size) in rev-vdW-DF2, 4.46 (7.1%) in r²SCAN+rVV10, 5.67 (9.1%) in optB88-vdW and 4.88 (7.8%) in RPBE. So rev-vdW-DF2 missed our pass mark (the same).", "Against 15 barriers of small molecules on Ru, Rh, Ir and NiAl, derived from measurements (three are those of functionals that match molecular beams, one of them RPBE), the mean absolute error was 0.41 eV (46% of the mean size) in rev-vdW-DF2, 0.50 (55%) in r²SCAN+rVV10, 0.35 (39%) in optB88-vdW and 0.16 (18%) in RPBE. On average rev-vdW-DF2 put the 7 from the gas 0.56 eV (77%) too low, the 5 splittings on the surface 0.29 eV (31%) too low and the 3 recombinations 0.28 eV (22%) too high. In rev-vdW-DF2, 29 differences between them of over 0.2 eV (0.87 on average) were 58% off, and 86% had the right sign. So rev-vdW-DF2 missed our pass mark (0.2 eV and 25%, with differences under 50% off and 85% right in sign). RPBE met it. Trends between faces are barely tested. No measured case had a halogen, a precursor or a large ligand, or was on Mo or a silicide.", "Against 9 binding energies of H, O and small molecules on Ru, Rh and Ir, derived from measurements, the mean absolute error was 0.33 eV (29% of the mean size) in rev-vdW-DF2, 0.49 (43%) in r²SCAN+rVV10, 0.33 (29%) in optB88-vdW and 0.29 (25%) in RPBE. In rev-vdW-DF2, all of them were too strong. RPBE's error is mostly that of NH₃ and two alkanes, which it binds too weakly or not at all. In rev-vdW-DF2, 7 differences between them of over 0.2 eV (0.61 on average) were 25% off, and 100% had the right sign. So rev-vdW-DF2 missed our pass mark (0.2 eV and 25%, with differences under 50% off and 85% right in sign). Trends between faces are barely tested. No measured case had a halogen, a precursor or a large ligand, or was on Mo or a compound."], "this_network": {"fragments": 95, "steps": {"with a saddle": 135, "with no saddle on their lowest proposed path": 2, "dropped, since a fragment of theirs falls apart by itself": 1}, "layers": 24}, "how_steps_are_given": "Each functional's list is the reaction energy and the barrier (electronic, in eV), and log10 of the rate constant per second at 200, 300 and 400 °C. All are for the bare face, and count from reactants that lie apart, so crowding changes them. A rate is the constant times each reactant's coverage, and a landing's is for one site at its dose's pressure. The bonds and the prefactor are rev-vdW-DF2's, and the prefactor goes with the electronic barrier at 300 °C. The lists of fastest steps rank only scissions, chosen transfers and desorption, and not additions or most other reverse steps, which may be faster.", "cycle": {"simulation": "rev-vdW-DF2's at 225 °C", "outcome": "self-limited growth, off the film's composition, with solid SiC favoured", "its last cycle's balance for each Ni atom, to two figures, without traces but with side reactions, which an endless supply of gas can make huge": "NiCp(NO)(g) + 8200 SiH2Cl2(g) → 0.84 NiSi2(s) + 0.15 NiSi(s) + CpH(g) + 3.7 SiHCl3(g) + 8200 SiCl2(g) + 8200 H2(g) + NO(g)", "route": "One closed route along that cycle's net flows, for one unit of NiSi2. Others run beside it, so its net reaction needn't be the balance.", "net": {"reaction": "NiCp(NO)(g) + 6 SiH2Cl2(g) → NiSi2(s) + CpH(g) + 4 SiHCl3(g) + 7/2 H2(g) + NO(g)", "electronic energy, and free energy at 200, 300 and 400 °C with each gas at 1 bar, in eV": {"rev-vdW-DF2": [-0.55, -1.82, -2.05, -2.29], "r²SCAN+rVV10": [-0.77, -2.04, -2.27, -2.52], "optB88-vdW": [-0.28, -1.56, -1.79, -2.03], "RPBE": [0.03, -1.25, -1.48, -1.72]}, "agreement": "The functionals agree on the sign at 300 °C, where they differ by up to 0.79 eV, or 42% of its mean size.", "by_other_methods": {"about": "Enthalpy at 298 K, partly from measurement. The gases and the solid's free atoms are in each method, in Gaussians, with rev-vdW-DF2's vibrations. The atoms condense by their elements' measured enthalpies of sublimation (CRC Handbook, 2000), and a compound forms from its elements in rev-vdW-DF2. It has no spin–orbit coupling, whose lowering of a heavy atom would put deposition further downhill. No rate or simulation uses it. Against the tabulated enthalpies of 12 reductions of gaseous halides and oxides by H₂, the mean absolute error was 0.46 eV (20% of the mean size) in ωB97M-V, 0.55 (23%) in ωB97M(2) and 0.35 (15%) in CCSD(T). So ωB97M-V missed our pass mark (0.5 eV and 15%). On the 26 reactions by which the slabs' methods were checked, the mean absolute error was 0.72 eV (21% of the mean size) in ωB97M-V, 0.85 (25%) in ωB97M(2) and 0.32 (9.4%) in CCSD(T). On the 3 that burn ligands, the mean absolute error was 1.68 eV (2.7% of the mean size) in ωB97M-V, 1.68 (2.7%) in ωB97M(2) and 0.32 (2.1%) in CCSD(T) (on the 1 that gave a value). No scored case had Rh or Ir. The double hybrid ωB97M(2) can break down on Ni and Co complexes: it gives 4.0 eV for Ni(CO)4 → Ni + 4 CO, over twice CCSD(T)'s 1.9. No scored case had Co.", "enthalpy_at_25_°C_eV": {"CCSD(T)": -0.94, "ωB97M-V": -2.08, "ωB97M(2)": -0.31}}}, "doses": [{"dose": "NiCp(NO)", "sum": "NiCp(NO)(g) + Si* → NiSi(s) + 2/3 CpH(g) + 1/3 cyclo[CCCHCHCH]* + NO(g)", "steps": [{"step": "NiCp(NO)(g) → NiCp(NO)*", "rev-vdW-DF2": [-2.93, 0.0, 3.8, 3.8, 3.7], "r²SCAN+rVV10": [-3.27, 0.0, 3.8, 3.8, 3.7], "optB88-vdW": [-2.87, 0.0, 3.8, 3.8, 3.7], "RPBE": [-1.34, 0.0, 3.8, 3.8, 3.7]}, {"step": "NiCp(NO)* → Ni(cyclo[CCHCHCHCH])(NO)* + H*", "times": "1/3", "rev-vdW-DF2": [0.84, 1.07, 4.0, 5.7, 6.9], "r²SCAN+rVV10": [0.9, 1.05, 4.2, 5.9, 7.1], "optB88-vdW": [0.91, 1.21, 2.6, 4.5, 5.9], "RPBE": [0.86, 1.22, 2.5, 4.4, 5.8], "bonds_at_the_saddle": "C–H 1.90 Å", "log10_prefactor": 15.1}, {"step": "Ni(cyclo[CCHCHCHCH])(NO)* → Ni(NO)* + cyclo[CCHCHCHCH]*", "times": "1/3", "rev-vdW-DF2": [0.06, 0.6, 6.7, 7.8, 8.6], "r²SCAN+rVV10": [-0.05, 0.57, 7.1, 8.1, 8.8], "optB88-vdW": [0.09, 0.65, 6.2, 7.4, 8.2], "RPBE": [-0.16, 0.57, 7.0, 8.0, 8.8], "bonds_at_the_saddle": "Ni–C 2.66 Å", "log10_prefactor": 13.1}, {"step": "cyclo[CCHCHCHCH]* → cyclo[CCCHCHCH]* + H*", "times": "1/3", "rev-vdW-DF2": [0.2, 0.76, 6.9, 8.1, 8.9], "r²SCAN+rVV10": [0.19, 0.83, 6.1, 7.4, 8.3], "optB88-vdW": [0.21, 0.79, 6.6, 7.8, 8.7], "RPBE": [0.29, 0.81, 6.4, 7.7, 8.5], "bonds_at_the_saddle": "C–H 1.85 Å", "log10_prefactor": 14.8}, {"step": "NiCp(NO)* + H* → Ni(NO)* + CpH*", "times": "2/3", "note": "Its top is the highest of several saddles.", "rev-vdW-DF2": [-0.12, 0.57, 6.6, 7.6, 8.4], "r²SCAN+rVV10": [-0.08, 0.57, 6.6, 7.6, 8.4], "optB88-vdW": [-0.18, 0.62, 6.1, 7.3, 8.1], "RPBE": [-0.39, 0.61, 6.2, 7.4, 8.1], "bonds_at_the_saddle": "Ni–C 2.02 Å, C–H 1.46 Å", "log10_prefactor": 12.7}, {"step": "CpH* → CpH(g)", "times": "2/3", "rev-vdW-DF2": [2.15, 2.15, -4.3, -0.4, 2.2], "r²SCAN+rVV10": [2.41, 2.41, -7.1, -2.7, 0.3], "optB88-vdW": [2.06, 2.06, -3.3, 0.3, 2.9], "RPBE": [0.99, 0.99, 8.1, 9.8, 10.9], "log10_prefactor": 18.5}, {"step": "Ni(NO)* → Ni* + NO*", "rev-vdW-DF2": [0.09, 0.39, 7.7, 8.4, 8.9], "r²SCAN+rVV10": [0.12, 0.4, 7.7, 8.4, 8.9], "optB88-vdW": [0.09, 0.37, 8.0, 8.7, 9.1], "RPBE": [0.08, 0.5, 6.5, 7.4, 8.1], "bonds_at_the_saddle": "Ni–O 2.51 Å", "log10_prefactor": 11.9}, {"step": "NO* → NO(g)", "rev-vdW-DF2": [2.17, 2.17, -6.6, -2.7, 0.0], "r²SCAN+rVV10": [2.19, 2.19, -6.8, -2.9, -0.2], "optB88-vdW": [2.08, 2.08, -5.6, -1.9, 0.7], "RPBE": [1.77, 1.77, -2.3, 0.8, 3.0], "log10_prefactor": 16.4}, {"step": "Ni* → Ni(s)", "reaction_energy_eV": {"rev-vdW-DF2": -0.06, "r²SCAN+rVV10": -0.2, "optB88-vdW": -0.02, "RPBE": 0.08}}, {"step": "1/2 Ni(s) + Si* → 1/2 NiSi2(s)", "times": "2", "reaction_energy_eV": {"rev-vdW-DF2": -0.05, "r²SCAN+rVV10": -0.16, "optB88-vdW": -0.03, "RPBE": 0.04}}, {"step": "NiSi2(s) → NiSi(s) + Si*", "reaction_energy_eV": {"rev-vdW-DF2": -0.44, "r²SCAN+rVV10": -0.28, "optB88-vdW": -0.45, "RPBE": -0.49}}]}, {"dose": "SiH2Cl2", "sum": "NiSi(s) + 1/3 cyclo[CCCHCHCH]* + 6 SiH2Cl2(g) → NiSi2(s) + 1/3 CpH(g) + 4 SiHCl3(g) + 7/2 H2(g) + Si*", "steps": [{"step": "SiH2Cl2(g) → SiH2Cl2*", "times": "6", "rev-vdW-DF2": [-1.85, 0.0, 4.9, 4.9, 4.8], "r²SCAN+rVV10": [-2.15, 0.0, 4.9, 4.9, 4.8], "optB88-vdW": [-1.72, 0.0, 4.9, 4.9, 4.8], "RPBE": [-1.02, 0.0, 4.9, 4.9, 4.8]}, {"step": "SiH2Cl2* → SiHCl2* + H*, with no saddle by assumption", "times": "6", "note": "Many starts of SiH2Cl2* fell apart as they relaxed on the learned potential PET-MAD, so the simulation lets it split and rejoin with no saddle, beside any path that has one. DFT didn't test that.", "reaction_energy_eV": {"rev-vdW-DF2": -0.21, "r²SCAN+rVV10": -0.29, "optB88-vdW": -0.08, "RPBE": -0.07}}, {"step": "SiHCl2* → SiHCl* + Cl*", "times": "2", "rev-vdW-DF2": [-0.06, 0.22, 10.5, 10.9, 11.2], "r²SCAN+rVV10": [-0.02, 0.26, 10.1, 10.5, 10.9], "optB88-vdW": [-0.06, 0.24, 10.3, 10.7, 11.0], "RPBE": [-0.05, 0.22, 10.5, 10.9, 11.2], "bonds_at_the_saddle": "Cl–Si 2.51 Å", "log10_prefactor": 12.8}, {"step": "SiHCl2* → SiCl2* + H*", "times": "4", "rev-vdW-DF2": [0.21, 0.25, 11.1, 11.5, 11.8], "r²SCAN+rVV10": [0.3, 0.3, 10.5, 11.1, 11.4], "optB88-vdW": [0.22, 0.27, 10.9, 11.3, 11.7], "RPBE": [0.19, 0.25, 11.1, 11.5, 11.9], "bonds_at_the_saddle": "Si–H 2.29 Å", "log10_prefactor": 13.7}, {"step": "SiHCl* → SiCl* + H*", "times": "2", "rev-vdW-DF2": [0.13, 0.24, 11.1, 11.5, 11.8], "r²SCAN+rVV10": [0.31, 0.31, 10.4, 11.0, 11.4], "optB88-vdW": [0.12, 0.28, 10.7, 11.2, 11.5], "RPBE": [-0.11, 0.21, 11.4, 11.8, 12.0], "bonds_at_the_saddle": "Si–H 2.22 Å", "log10_prefactor": 13.6}, {"step": "cyclo[CCCHCHCH]* + H* → cyclo[CCHCHCHCH]*", "times": "1/3", "rev-vdW-DF2": [-0.2, 0.56, 7.6, 8.6, 9.4], "r²SCAN+rVV10": [-0.19, 0.64, 6.7, 7.9, 8.8], "optB88-vdW": [-0.21, 0.58, 7.4, 8.4, 9.2], "RPBE": [-0.29, 0.52, 8.0, 9.0, 9.7], "bonds_at_the_saddle": "C–H 1.85 Å", "log10_prefactor": 13.6}, {"step": "cyclo[CCHCHCHCH]* + H* → (Cp)*", "times": "1/3", "rev-vdW-DF2": [-0.65, 0.37, 9.1, 9.8, 10.3], "r²SCAN+rVV10": [-0.5, 0.36, 9.2, 9.9, 10.4], "optB88-vdW": [-0.74, 0.37, 9.2, 9.9, 10.4], "RPBE": [-0.62, 0.44, 8.4, 9.2, 9.8], "bonds_at_the_saddle": "C–H 1.82 Å", "log10_prefactor": 13.1}, {"step": "(Cp)* + H* → CpH*", "times": "1/3", "rev-vdW-DF2": [-0.37, 0.68, 5.1, 6.4, 7.3], "r²SCAN+rVV10": [-0.43, 0.64, 5.4, 6.7, 7.5], "optB88-vdW": [-0.43, 0.73, 4.6, 5.9, 6.9], "RPBE": [-0.46, 0.71, 4.7, 6.1, 7.0], "bonds_at_the_saddle": "C–H 1.59 Å", "log10_prefactor": 12.3}, {"step": "CpH* → CpH(g)", "times": "1/3", "values": "as above"}, {"step": "SiCl* → Cl* + Si*", "times": "2", "rev-vdW-DF2": [-0.21, 0.32, 8.9, 9.5, 9.9], "r²SCAN+rVV10": [-0.26, 0.32, 9.0, 9.6, 10.0], "optB88-vdW": [-0.17, 0.35, 8.6, 9.2, 9.7], "RPBE": [0.03, 0.52, 6.8, 7.8, 8.4], "bonds_at_the_saddle": "Si–Cl 2.28 Å", "log10_prefactor": 12.3}, {"step": "SiCl2* + Cl* → SiCl3*", "times": "4", "rev-vdW-DF2": [0.22, 0.44, 7.8, 8.7, 9.2], "r²SCAN+rVV10": [0.31, 0.43, 7.9, 8.7, 9.3], "optB88-vdW": [0.08, 0.44, 7.7, 8.6, 9.2], "RPBE": [0.03, 0.42, 8.0, 8.8, 9.3], "bonds_at_the_saddle": "Si–Cl 2.92 Å", "log10_prefactor": 12.5}, {"step": "SiCl3* + H* → SiHCl3*, with no saddle by assumption", "times": "4", "note": "Many starts of SiHCl3* fell apart as they relaxed on the learned potential PET-MAD, so the simulation lets it split and rejoin with no saddle, beside any path that has one. DFT didn't test that.", "reaction_energy_eV": {"rev-vdW-DF2": 0.25, "r²SCAN+rVV10": 0.22, "optB88-vdW": 0.24, "RPBE": 0.23}}, {"step": "SiHCl3* → SiHCl3(g)", "times": "4", "rev-vdW-DF2": [1.57, 1.57, 0.3, 3.1, 5.0], "r²SCAN+rVV10": [1.81, 1.81, -2.3, 1.0, 3.2], "optB88-vdW": [1.52, 1.52, 0.9, 3.6, 5.4], "RPBE": [0.62, 0.62, 10.4, 11.4, 12.1], "log10_prefactor": 16.9}, {"step": "NiSi(s) + Si* → NiSi2(s)", "reaction_energy_eV": {"rev-vdW-DF2": 0.44, "r²SCAN+rVV10": 0.28, "optB88-vdW": 0.45, "RPBE": 0.49}}, {"step": "2 H* → H2*", "times": "7/2", "rev-vdW-DF2": [-0.04, 0.4, 9.3, 10.1, 10.7], "r²SCAN+rVV10": [-0.05, 0.37, 9.7, 10.4, 10.9], "optB88-vdW": [-0.09, 0.4, 9.4, 10.2, 10.7], "RPBE": [-0.01, 0.47, 8.7, 9.6, 10.2], "bonds_at_the_saddle": "H–H 1.59 Å", "log10_prefactor": 13.7}, {"step": "H2* → H2(g)", "times": "7/2", "rev-vdW-DF2": [0.58, 0.58, 9.0, 9.9, 10.6], "r²SCAN+rVV10": [0.73, 0.73, 7.4, 8.6, 9.5], "optB88-vdW": [0.52, 0.52, 9.7, 10.5, 11.1], "RPBE": [0.37, 0.37, 11.2, 11.7, 12.1], "log10_prefactor": 15.0}]}]}, "competing_reactions": {"fastest_steps_of_each_reactant_and_ligand": {"NiCp(NO)*": [{"step": "NiCp(NO)* → Ni(Cp)* + NO*", "rev-vdW-DF2": [0.0, 0.61, 7.7, 8.8, 9.5], "r²SCAN+rVV10": [-0.01, 0.67, 7.0, 8.2, 9.1], "optB88-vdW": [0.02, 0.6, 7.7, 8.8, 9.6], "RPBE": [-0.16, 0.44, 9.4, 10.2, 10.8], "bonds_at_the_saddle": "Ni–N 3.31 Å", "log10_prefactor": 14.1}, {"step": "NiCp(NO)* + H* → Ni(NO)* + CpH*", "values": "as above"}, {"step": "NiCp(NO)* → Ni(cyclo[CCHCHCHCH])(NO)* + H*", "values": "as above"}, {"step": "NiCp(NO)* → NiCp(NO)(g)", "rev-vdW-DF2": [2.93, 2.93, -13.4, -8.0, -4.2], "r²SCAN+rVV10": [3.27, 3.27, -16.9, -10.9, -6.7], "optB88-vdW": [2.87, 2.87, -12.7, -7.4, -3.8], "RPBE": [1.34, 1.34, 3.6, 6.1, 7.7], "log10_prefactor": 17.8}], "SiH2Cl2*": [{"step": "SiH2Cl2* → SiHCl2* + H*", "rev-vdW-DF2": [-0.21, 0.05, 12.6, 12.6, 12.7], "r²SCAN+rVV10": [-0.29, 0.08, 12.3, 12.4, 12.5], "optB88-vdW": [-0.08, 0.08, 12.3, 12.4, 12.5], "RPBE": [-0.07, 0.08, 12.3, 12.4, 12.5], "bonds_at_the_saddle": "Si–H 2.07 Å", "log10_prefactor": 13.1}, {"step": "SiH2Cl2* → SiH2Cl* + Cl*", "rev-vdW-DF2": [-0.55, 0.57, 6.9, 7.9, 8.6], "r²SCAN+rVV10": [-0.66, 0.66, 5.9, 7.1, 8.0], "optB88-vdW": [-0.45, 0.6, 6.6, 7.6, 8.4], "RPBE": [-0.37, 0.69, 5.6, 6.8, 7.7], "bonds_at_the_saddle": "Cl–Si 2.90 Å", "log10_prefactor": 12.9}, {"step": "SiH2Cl2* → SiH2Cl2(g)", "rev-vdW-DF2": [1.85, 1.85, -2.7, 0.7, 3.0], "r²SCAN+rVV10": [2.15, 2.15, -5.9, -2.0, 0.7], "optB88-vdW": [1.72, 1.72, -1.4, 1.7, 3.9], "RPBE": [1.02, 1.02, 6.1, 7.9, 9.2], "log10_prefactor": 16.9}], "(Cp)*": [{"step": "(Cp)* → cyclo[CCHCHCHCH]* + H*", "rev-vdW-DF2": [0.65, 1.02, 2.5, 4.3, 5.6], "r²SCAN+rVV10": [0.5, 0.87, 4.2, 5.7, 6.7], "optB88-vdW": [0.74, 1.11, 1.6, 3.5, 4.9], "RPBE": [0.62, 1.07, 2.0, 3.9, 5.2], "bonds_at_the_saddle": "C–H 1.82 Å", "log10_prefactor": 13.3}, {"step": "(Cp)* → CHCHCHCHCH*", "rev-vdW-DF2": [0.86, 1.07, 1.0, 2.9, 4.3], "r²SCAN+rVV10": [0.86, 1.11, 0.6, 2.6, 4.0], "optB88-vdW": [0.87, 1.1, 0.7, 2.7, 4.1], "RPBE": [0.92, 1.13, 0.4, 2.4, 3.9], "bonds_at_the_saddle": "C–C 2.09 Å", "log10_prefactor": 12.4}], "NO*": [{"step": "NO* → N* + O*", "rev-vdW-DF2": [-1.4, 1.03, 1.5, 3.3, 4.6], "r²SCAN+rVV10": [-1.7, 0.96, 2.2, 3.9, 5.1], "optB88-vdW": [-1.48, 1.02, 1.5, 3.3, 4.6], "RPBE": [-0.91, 1.37, -2.2, 0.3, 2.0], "bonds_at_the_saddle": "N–O 1.53 Å", "log10_prefactor": 12.3}, {"step": "NO* → NO(g)", "values": "as above"}]}, "the_precursor_alone": {"about": "One dose and purge of the precursor on the clean face at 400 °C, in rev-vdW-DF2's simulation.", "gases_given_off_less_taken_up_per_nm2": {"NiCp(NO)(g)": -6.5, "NO(g)": 6.3, "H2(g)": 2.7, "CpH(g)": 2.2, "N2(g)": 0.1, "C2H2(g)": 0.0059}, "left_on_each_nm2": {"cyclo[CCCHCHCH]*": 3.5, "Ni*": 3.3, "cyclo[CH(Si)CHCHCHCH]*": 0.51, "CHCHC*": 0.23, "C2*": 0.22, "O*": 0.2}, "one_of_its_routes": "NiCp(NO)(g) → Ni* + 2/3 CpH(g) + 1/3 cyclo[CCCHCHCH]* + NO(g)", "steps": [{"step": "NiCp(NO)(g) → NiCp(NO)*", "values": "as above"}, {"step": "NiCp(NO)* → Ni(Cp)* + NO*", "times": "1/3", "values": "as above"}, {"step": "Ni(Cp)* → Ni(cyclo[CCHCHCHCH])* + H*", "times": "1/3", "rev-vdW-DF2": [0.58, 0.79, 6.1, 7.2, 8.1], "r²SCAN+rVV10": [0.54, 0.74, 6.5, 7.6, 8.4], "optB88-vdW": [0.72, 0.96, 4.2, 5.8, 6.8], "RPBE": [0.68, 0.96, 4.2, 5.7, 6.8], "bonds_at_the_saddle": "C–H 1.91 Å", "log10_prefactor": 14.2}, {"step": "Ni(cyclo[CCHCHCHCH])* → Ni* + cyclo[CCHCHCHCH]*", "times": "1/3", "rev-vdW-DF2": [0.41, 0.71, 4.7, 6.1, 7.0], "r²SCAN+rVV10": [0.43, 0.78, 4.0, 5.4, 6.5], "optB88-vdW": [0.34, 0.64, 5.4, 6.7, 7.5], "RPBE": [0.25, 0.64, 5.5, 6.7, 7.6], "bonds_at_the_saddle": "Ni–C 3.31 Å", "log10_prefactor": 12.3}, {"step": "cyclo[CCHCHCHCH]* → cyclo[CCCHCHCH]* + H*", "times": "1/3", "values": "as above"}, {"step": "NiCp(NO)* + H* → Ni(NO)* + CpH*", "times": "2/3", "values": "as above"}, {"step": "CpH* → CpH(g)", "times": "2/3", "values": "as above"}, {"step": "Ni(NO)* → Ni* + NO*", "times": "2/3", "values": "as above"}, {"step": "NO* → NO(g)", "values": "as above"}]}, "by_thermodynamics": {"about": "Each reactant's most favourable overall reaction by itself or with the film, whatever its rate, among the calculated solids and this network's gases, by rev-vdW-DF2's free energy at 300 °C.", "NiCp(NO)": {"reaction": "29/4 Ni2Si(s) + NiCp(NO)(g) → 1/2 Ni31Si12(s) + 1/4 Si3N4(s) + 1/2 SiO2(s) + 15/4 C(s) + 5/4 CH4(g)", "electronic energy, and free energy at 200, 300 and 400 °C with each gas at 1 bar, in eV": {"rev-vdW-DF2": [-7.29, -7.07, -7.02, -6.96], "r²SCAN+rVV10": [-7.96, -7.74, -7.69, -7.63], "optB88-vdW": [-7.83, -7.61, -7.56, -7.5], "RPBE": [-5.77, -5.54, -5.49, -5.44]}, "agreement": "The functionals agree on the sign at 300 °C, where they differ by up to 2.20 eV, or 32% of its mean size."}, "SiH2Cl2": {"reaction": "1/2 Ni2Si(s) + SiH2Cl2(g) → NiSi(s) + 1/2 SiCl4(g) + H2(g)", "electronic energy, and free energy at 200, 300 and 400 °C with each gas at 1 bar, in eV": {"rev-vdW-DF2": [-0.29, -0.46, -0.48, -0.51], "r²SCAN+rVV10": [-0.25, -0.42, -0.45, -0.48], "optB88-vdW": [-0.22, -0.4, -0.42, -0.45], "RPBE": [-0.11, -0.28, -0.31, -0.34]}, "agreement": "The functionals agree on the sign at 300 °C, where they differ by up to 0.17 eV, or 41% of its mean size."}}, "decomposition_in_the_gas": {"method": "Single points in Gaussian bases in our DFT code, on PBE0-D3(BJ) structures, for the single steps that a search with the learned potential OrbMol-v2 found likeliest. Saddles have transition-state theory's rates, and bonds that break without one a ceiling, from rejoining at every collision. The rates are for 10 Pa of the vapour in 100 Pa of N2, and are forward ones alone, so less is lost where the products rejoin. Surfaces, chains and routes of several steps aren't counted, and can be far faster. Against 5 measured rates of silanes' and aluminium alkyls' eliminations at high pressure, the rates were off by a mean factor of 18.1 in ωB97M-V, 19.8 in PBE0-D3(BJ) and 86.0 in r²SCAN-D4. As free-energy barriers, in ωB97M-V, 8 differences between them of over 0.2 eV (0.68 on average) were 29% off, and 100% had the right sign. So ωB97M-V missed our pass mark (tenfold, with differences under 50% off and 85% right in sign). No transition metal's rate was checked, nor the slowing at low pressure. These rates aren't in the simulation.", "NiCp(NO)": {"fastest_at_400_°C": "NiCp(NO) → NiCp + NO", "doubts": ["Some of these results are doubtful; see the notes after them."], "log10 of a ceiling on the calculated channels' forward rate per second at 200, 300 and 400 °C": {"ωB97M-V": [-5.5, -1.3, 1.3], "PBE0-D3(BJ)": [-10.2, -5.0, -1.4], "r²SCAN-D4": [-22.2, -14.8, -9.7], "ωB97M(2)": [-17.9, -11.3, -6.7], "CCSD(T)": [-17.3, -10.8, -6.3]}, "notes_on_the_results": {"doubts": ["ωB97M-V's energy of NiCp(NO) → NiCp + NO is 108 kJ/mol below CCSD(T)'s 351 (both electronic), so the main value is unsure."]}}, "SiH2Cl2": {"fastest_at_400_°C": "SiH2Cl2 → SiHCl + HCl", "log10 of the calculated channels' forward rate per second at 200, 300 and 400 °C": {"ωB97M-V": [-18.9, -13.3, -9.4], "PBE0-D3(BJ)": [-17.4, -12.1, -8.4], "r²SCAN-D4": [-18.2, -12.7, -8.9], "ωB97M(2)": [-19.7, -14.0, -10.0], "CCSD(T)": [-19.3, -13.6, -9.7]}}}}, "simulated_growth": {"about": "Simulated every 25 °C. Growth is the metal's atoms a nm² in the last cycle, and counts from 0.15. It's unlimited, as in chemical vapour deposition, if it's over 30 or if a dose of the precursor by itself still deposits over a quarter as much after 200 to 1,900 s of it, on the shared steps, which lack any traps or routes that this cycle's add. That deposit may then still be changing, by tenfold or more. What one reactant deposits otherwise is named at about that share, and etching is a net loss of the metal. Such rates assume an endless supply of gas. Self-limited growth needn't be saturated, since the cycle may clear the residues that stop a reactant by itself. A window is where growth is self-limited, the metal's share of the deposit is within 9 at.% of the film's, the precursor doesn't go on depositing with its residues, and no foreign solid is named. One is named only if it's favoured at the end of every dose (in unlimited growth, of the precursor's), among the elements and the incomplete set of compounds, nearly all binary, that were calculated. The face also has to hold over one atom a nm² of each of its foreign elements, even if only in whole ligands, so a solid may be favoured within a window too. Of several, the one that gains most for each of its atoms is named, though another may be more stable. Where the cycles swing, and no solid passes that test in all of them, one that passes it in over half of them is named. Wherever growth passed those tests as self-limited, up to five cycles were also run with the precursor's dose 100 times as long, and likewise with that of any co-reactant with Al or Zn. The precursor's part of a deposit is its metal, and that co-reactant's is all the rest. Unless that part was then under 4.5 atoms a nm², or under 7.5 times the usual growth, whole runs followed with the dose 10 and 100 times as long, and one that swings gives its mean. A rise from one length to the next is steep if each usual dose's length adds over 0.15 atoms a nm², and over a quarter of the usual growth. Growth doesn't count as self-limited where that part passes 45 atoms a nm² (80 for the precursor on a metal, with a co-reactant of Si or B, or with one of Al or Zn where the precursor alone deposits under 0.15) with or after a steep rise, even if it then levels off. Where the hundredfold dose gave under 45, but over 13.5 and over 22.5 times the usual growth, a dose 1,000 times as long was run too, which counts only if its own rise is steep. All those runs start from the clean face, which a longer dose can poison sooner, so a rise can be missed. The amounts are given up to 400 °C, and not for the further runs. All four functionals put every checked deposition from a halide, a carbonyl or RuO4 too far uphill, by about half of its enthalpy's mean size, so a lack of growth, or etching, may be false even where they agree.", "doubt": "As the precursor lands, a ligand already lets go of much of its hold on the metal, so its binding includes that, and its first barriers aren't those of the whole molecule. Whether a search finds such a form is partly chance, and can make similar precursors' binding differ by over 2 eV. The precursor's carbon has no sink in the model's main runs, so any that stays shuts the face, and limits the growth by assumption. A lack of deposition by the precursor alone, or a window's upper end, is therefore no sign that it's stable. In the other limit, if its carbon can also become graphite with no barrier, which may be too easy, the precursor alone first goes on depositing at 475 °C in rev-vdW-DF2. Only bare C atoms and chains become graphite, so any other fragments can jam the face, and delay that by over 100 K. ", "rev-vdW-DF2": {"°C": [100, 150, 200, 250, 300, 350, 400], "Ni in a cycle": [2.1, 4.6, 6.5, 6.0, 4.7, 3.4, 2.7], "Si in a cycle": [3.8, 8.8, 12, 11, 9.0, 6.8, 5.5], "Ni from the precursor alone, with no sink for its carbon": [0.015, 0.015, 0, 0, 0, 0, 0], "Ni from the precursor alone, if its residues can form solids, and its carbon graphite, with no barrier": [0.015, 0.015, 0, 0, 0, 0, 0.02], "C left in broken ligands by its first dose": [0.98, 4.1, 9.4, 19, 20, 22, 21]}, "r²SCAN+rVV10": {"outcomes": {"50 °C": "self-limited growth, with solid Si3N4 favoured", "75 to 125 °C": "self-limited growth, off the film's composition, with solid Si3N4 favoured", "150 °C": "self-limited growth, off the film's composition, with solid SiO2 favoured", "175 °C": "self-limited growth, off the film's composition", "200 to 425 °C": "self-limited growth, off the film's composition, with solid SiC favoured", "450 to 575 °C": "self-limited growth, off the film's composition, with solid C favoured", "600 to 650 °C": "self-limited growth, off the film's composition, with solid SiC favoured"}, "°C": [100, 150, 200, 250, 300, 350, 400], "Ni in a cycle": [3.1, 1.6, 7.0, 6.7, 5.5, 5.0, 3.8], "Si in a cycle": [5.6, 3.0, 14, 13, 11, 10, 7.5], "Ni from the precursor alone, with no sink for its carbon": [0.0093, 0.027, 0, 0, 0, 0, 0], "Ni from the precursor alone, if its residues can form solids, and its carbon graphite, with no barrier": [0.0093, 0.027, 0, 0, 0, 0, 0.0099], "still_changing_in_the_last_cycle": "125 to 150 °C", "C left in broken ligands by its first dose": [0.25, 1.7, 10, 19, 20, 20, 20]}, "optB88-vdW": {"°C": [100, 150, 200, 250, 300, 350, 400], "Ni in a cycle": [2.1, 2.6, 5.8, 4.8, 4.1, 3.6, 3.3], "Si in a cycle": [2.1, 2.9, 9.0, 7.6, 7.3, 6.9, 6.5], "Ni from the precursor alone, with no sink for its carbon": [0, 0.025, 0, 0, 0, 0, 0], "Ni from the precursor alone, if its residues can form solids, and its carbon graphite, with no barrier": [0, 0.025, 0, 0, 0, 0, 0.017], "still_changing_in_the_last_cycle": "125 to 150 °C", "C left in broken ligands by its first dose": [1.8, 4.6, 6.3, 18, 22, 21, 21]}, "RPBE": {"outcomes": {"50 to 100 °C": "no growth of Ni2Si, with solid Si3N4 favoured", "125 to 150 °C": "self-limited growth, off the film's composition, with solid Si3N4 favoured", "175 to 650 °C": "self-limited growth, off the film's composition"}, "°C": [100, 150, 200, 250, 300, 350, 400], "Ni in a cycle": [0.041, 1.1, 3.9, 4.3, 3.4, 2.5, 2.2], "Si in a cycle": [0.04, 1.1, 3.6, 4.0, 3.3, 2.5, 2.2], "Ni from the precursor alone, with no sink for its carbon": [0, 0, 0, 0, 0, 0, 0], "Ni from the precursor alone, if its residues can form solids, and its carbon graphite, with no barrier": [0, 0, 0, 0, 0, 0.0056, 0], "still_changing_in_the_last_cycle": "50 °C", "C left in broken ligands by its first dose": [1.3, 5.0, 7.8, 10, 11, 11, 11], "at_100_°C_where_the_cycles_give_no_growth": {"left_on_each_nm2": {"SiCl*": 7.5, "NO*": 3.7, "Si*": 0.31}, "most_limiting_step": "NO* → NO(g), in the dose and purge of NiCp(NO). Its barrier on the bare face is 1.77 eV. Made ten times faster both ways, it raises the growth a few cycles later from 0.041 to 0.2, the most of 14 tried that pile up no residue. Over the last 20 of 200 more cycles the mean growth is 0.2 with that haste, and 0.041 without."}}, "rev-vdW-DF2, if every adsorbate crowds every other": {"50 to 100 °C": "no growth of Ni2Si", "125 to 525 °C": "self-limited growth, off the film's composition", "550 °C": "unlimited growth, off the film's composition, with solid C favoured; the precursor by itself deposits more if its residues can form Ni3C (which is unstable to its elements at 300 °C, and so stands for an impure film)", "575 to 650 °C": "no growth of Ni2Si; the precursor by itself deposits more if its residues can form Ni3C (which is unstable to its elements at 300 °C, and so stands for an impure film)"}, "rev-vdW-DF2, if a metal atom can join or leave the film with one halogen, as at a kink": {"50 to 100 °C": "self-limited growth, off the film's composition, with solid Si3N4 favoured", "125 to 150 °C": "self-limited growth, off the film's composition, with solid SiO2 favoured", "175 to 200 °C": "self-limited growth, off the film's composition", "225 to 325 °C": "self-limited growth, off the film's composition, with solid SiC favoured", "350 to 525 °C": "self-limited growth, off the film's composition, with solid C favoured", "550 to 650 °C": "self-limited growth, off the film's composition"}}, "one_simulated_cycle": {"about": "Cycle 74 of rev-vdW-DF2's simulation at 225 °C, on each nm². Only the largest amounts are given.", "doses": [{"dose": "NiCp(NO)", "gases_given_off_less_taken_up": {"NiCp(NO)(g)": -6.5, "NO(g)": 6.5, "CpH(g)": 2.3, "SiCl2(g)": 0.92, "H2(g)": 0.66, "SiHCl3(g)": 0.12}, "left_after_its_purge": {"cyclo[CCCHCHCH]*": 3.8, "cyclo[CH(Si)CHCHCHCH]*": 2.3, "Si*": 2.0}, "change_in_solids": {"NiSi(s)": 6.2, "NiSi2(s)": 0.28}}, {"dose": "SiH2Cl2", "gases_given_off_less_taken_up": {"SiH2Cl2(g)": -53000, "H2(g)": 53000, "SiCl2(g)": 53000, "SiHCl3(g)": 24, "CpH(g)": 4.2, "HCl(g)": 0.02, "SiH3Cl(g)": 0.013}, "left_after_its_purge": {"Si*": 9.9, "SiCl*": 2.2, "cyclo[CCCHCHCH]*": 1.9}, "change_in_solids": {"NiSi2(s)": 5.2, "NiSi(s)": -5.2}}]}, "simulated_window_up_to_400_°C": {"rev-vdW-DF2": "none", "r²SCAN+rVV10": "none", "optB88-vdW": "none", "RPBE": "none", "agreement": "No functional has one.", "rev-vdW-DF2, if every adsorbate crowds every other": "none", "rev-vdW-DF2, if a metal atom can join or leave the film with one halogen, as at a kink": "none", "self-limited growth, without the window's other conditions": {"rev-vdW-DF2": "50 to 400 °C", "r²SCAN+rVV10": "50 to 400 °C", "optB88-vdW": "50 to 400 °C", "RPBE": "125 to 400 °C"}}}